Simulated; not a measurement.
{"formula": "BaGa2As2", "space_group": "P2_1/c", "property": "surface energy and band edges", "of": {"face": "(1 0 0)", "termination": "Ba, with As at 1.00 Å beneath it as cut"}, "method": {"name": "r²SCAN+rVV10 on a slab, with HSE06 for the band edges that are marked so", "program": "dft", "known_error": "In our tests on ten faces, ionisation energies were on average 0.4 eV off in HSE06 and 0.8 in r²SCAN, and up to 1.1 and 1.7 too low (MgO), and seven faces' affinities 0.3 and 0.4 eV off on average, and up to 0.9 and 1.2; the surface energy is untested."}, "notes": ["The cut breaks 15.9 Ba–As (3.28 to 3.40 Å) bonds per nm², for the two new faces together.", "The slab is bare and stoichiometric. A learned potential (PET-OMat) chose its cut and starting positions, from which r²SCAN+rVV10 relaxed it, with its middle held. A reconstruction may have been missed.", "The remaining notes are on the crystal's structure and ground state.", "The gap in r²SCAN+rVV10 is typically 20 to 30% too narrow, by our tests."], "caution": "The crystal's structure or ground state is in some doubt; see the notes after the results.", "structure": {"cell": {"a": 7.475, "b": 9.888, "c": 7.627, "beta": 115.39}, "sites": [["Ba", "4e", 0.0867, 0.1009, 0.2808], ["Ga", "4e", 0.4378, 0.0137, 0.7593], ["Ga", "4e", 0.4446, 0.7101, 0.8691], ["As", "4e", 0.2351, 0.6805, 0.0488], ["As", "4e", 0.2881, 0.1106, 0.9695]], "relaxed_in": "r²SCAN+rVV10", "starting_structure": "a measured one from the Crystallography Open Database", "slab": {"atoms": 60, "thickness_A": 20.3, "surface_cell": {"a": 7.63, "b": 9.89, "gamma": 90.0}}}, "values": {"surface_energy_J_per_m2": 0.66, "ionisation_energy_eV": 2.81, "electron_affinity_eV": 1.33, "ionisation_energy_hse06_eV": 2.92, "electron_affinity_hse06_eV": 1.18, "gap_at_face_eV": 1.48, "tensile_surface_stress_averaged_over_directions_N_per_m": 0.3, "outer_atoms_move_out_from_slab_middle_A": {"Ba": -0.45}}, "ground_state": {"method": "r²SCAN+rVV10", "program": "dft", "energy_above_hull_meV_per_atom": 0, "magnetic_order": "none"}, "notes_on_the_results": {"notes": ["The remaining notes are on the crystal's structure and ground state.", "Learned potentials relaxed some other structures of this formula and put them higher, and DFT didn't calculate them, so one may still be lower."]}, "run_times": {"this_property": ["The learned potential PET-OMat, first guess at the structure, which DFT may not use (20 atoms): 8 s on 4 vCPUs (AMD EPYC).", "The learned potential PET-OMat, screening and relaxations of candidate slabs, 4 runs: from 64 s (at most 128 atoms, 1 face) to 6.7 min (at most 128 atoms, 14 faces) on 16 vCPUs (AMD EPYC), summing to 12 min.", "r²SCAN+rVV10 relaxation in a fixed cell, 6 runs (cell with vacuum): from 22 s (40 atoms, 6 k-points, 5 steps) to 2.8 min (120 atoms, 4 k-points, 8 steps) on 16 vCPUs (AMD EPYC), summing to 6.5 min.", "r²SCAN+rVV10 single point, 12 runs: from 8 s (20 atoms, 36 k-points) to 3.2 min (120 atoms, 9 k-points, cell with vacuum) on 16 vCPUs, summing to 7.7 min.", "r²SCAN+rVV10 single point with band energies, 4 runs: from 9 s (20 atoms, 45 k-points, bands at 1 k-point) to 4.5 min (120 atoms, 9 k-points, bands at 14 k-points, cell with vacuum) on 16 vCPUs (AMD EPYC), summing to 7.4 min.", "r²SCAN+rVV10 single point with band energies (20 atoms, 20 k-points, bands at 1 k-point): 17 s on 4 vCPUs (AMD EPYC).", "HSE06 single point with band energies (20 atoms, 45 k-points, bands at 4 k-points): 52 s on 32 vCPUs (AMD EPYC).", "HSE06 single point, 3 runs (4 k-points, cell with vacuum): from 77 s (40 atoms) to 8.3 min (80 atoms) on 16 vCPUs (AMD EPYC), summing to 11 min.", "Together these used 12 vCPU-hours.", "These runs were for 3 cuts of its faces together."]}}